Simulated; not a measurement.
{"formula": "Bi2Te3", "space_group": "C2/m", "property": "dielectric response", "method": {"name": "r²SCAN perturbation theory for the field, and r²SCAN+rVV10 finite displacements for the vibrations, at 0 K", "program": "dft", "known_error": "In our tests against measurements, in r²SCAN, electronic permittivities were typically 5% off (81 crystals)."}, "notes": ["The remaining notes are on the crystal's structure and ground state.", "Without spin–orbit coupling, the gap in r²SCAN+rVV10 of a compound of Pb, Bi or Po can be far wider than the real one, as it is in PbTe and Bi₂Te₃.", "With spin–orbit coupling a gap in r²SCAN+rVV10 is usually too narrow, so it needn't be nearer the real one than the gap without."], "caution": "Some of these results are doubtful; see the notes after them.", "structure": {"cell": {"a": 15.744, "b": 4.322, "c": 10.213, "beta": 94.43}, "sites": [["Bi", "4i", 0.0222, 0, 0.2892], ["Bi", "4i", 0.232, 0, 0.6937], ["Te", "4i", 0.1734, 0, 0.1362], ["Te", "4i", 0.3641, 0, 0.5046], ["Te", "4i", 0.4287, 0, 0.1385]], "relaxed_in": "r²SCAN+rVV10", "starting_structure": "a calculated one from the Materials Cloud three-dimensional crystals database, as copied in the data set Massive Atomic Diversity"}, "values": {"static_permittivity": null, "electronic_permittivity": null, "ionic_permittivity": null, "refractive_index": null, "principal_refractive_indices": null, "birefringence": null, "reflectance_below_the_gap": null, "electronic_polarisability_Å3_per_formula_unit": null, "static_permittivity_tensor": null, "electronic_permittivity_tensor": null, "born_charges_e": null, "infrared_active_frequencies_cm-1": null, "permittivity_that_each_adds": null, "other_optical_frequencies_cm-1": null, "highest_polar_longitudinal_frequency_cm-1": null}, "ground_state": {"method": "r²SCAN+rVV10", "program": "dft", "energy_above_hull_meV_per_atom": 66, "magnetic_order": "none"}, "notes_on_the_results": {"notes": ["The numbers that follow are only as calculated, and are too unsure to count as results. The response to a field didn't converge with the k-points. The DFT code puts the error of ε∞ at 2.1.", "Electronic permittivity ε∞, with the ions held: 27.21 along b, and from 19.63 to 24.52 in the plane of a and c, with a mean of 23.79. Well below the gap and above the vibrations, the mean gives a refractive index of 4.877, and the birefringence is 0.786.", "Born charges in e, as means over directions: Bi1 +4.07 (principal values +0.59, +5.41 and +6.21), Bi2 +5.61 (principal values +3.49, +5.44 and +7.91), Te1 −2.26 (principal values −3.82, −2.36 and −0.61), Te2 −4.14 (principal values −5.23, −5.22 and −1.97), Te3 −3.28 (principal values −5.08, −3.58 and −1.17).", "Static permittivity, with the ions free and the cell held: 105 along b, and from 24.2 to 59.0 in the plane of a and c, with a mean of 62.7. Of the 38.9 that the ions add to the mean permittivity, 17.1 comes from the vibration at 68 cm⁻¹ (kinetic energy 60% Te and 40% Bi), 7.91 from that at 33 cm⁻¹ (75% Bi and 25% Te) and 5.39 from that at 47 cm⁻¹ (69% Te and 31% Bi). The polar vibrations' mean frequency, weighted by what each adds and taken over inverse squares, is 50 cm⁻¹.", "Optical vibrations at Γ, without the longitudinal shift, run from 26 to 145 cm⁻¹, and number 27. The lowest optical vibration's kinetic energy is 76% Bi and 24% Te, and the highest one's 61% Te and 39% Bi. With the field that a long polar wave brings, the highest frequency in any direction is 145 cm⁻¹.", "Spin–orbit coupling closes the gap in r²SCAN+rVV10, so these values, which leave it out, may be far off.", "The remaining notes are on the crystal's structure and ground state.", "The crystal lies 66 meV per atom above another structure of this formula, a measured one (COD 9012064) in space group R-3m."]}, "run_times": {"this_property": ["r²SCAN+rVV10 finite-difference Γ-point phonons with their ground state (10 atoms, 120 k-points): 11 min on 16 vCPUs (Intel Xeon).", "r²SCAN DFPT permittivity and Born charges with their ground state, 2 runs (10 atoms): 5.2 min (120 k-points, 864-point k-mesh for the field's response in a reduced basis) and 9.5 min (450 k-points, 960-point k-mesh for the field's response in a reduced basis) on 32 vCPUs (AMD EPYC).", "Together these used 11 vCPU-hours."]}}